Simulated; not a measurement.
{"formula": "PtTe2", "space_group": "P-3m1", "property": "one free layer's structure and bands, and the energy to peel it off the crystal", "method": {"name": "r²SCAN+rVV10, with HSE06 for the gap that is marked so", "program": "dft", "known_error": "In our tests its exfoliation energies lay within the wide scatter of measurements for three crystals and 35% under the one measurement for a fourth, the gaps of 11 monolayers were on average a fifth narrower than tunnelling spectra give on a substrate (which itself narrows them), and the ionisation energies of three dichalcogenides were within 0.15 eV of the usual values on a substrate, so that with the narrow gaps their affinities came out 0.4 to 0.6 eV too large, while wide-gap BN's ionisation energy was 1.5 eV too small. Those tests were all without HSE06."}, "notes": ["Energies are for each Å² that the layer has in the crystal.", "The layer's other figures leave out spin–orbit coupling.", "The shortest contact between the crystal's layers is Te–Te.", "The layer was relaxed with about 14 Å of vacuum between its images, keeping its symmetry, and wasn't tested for distortions or unstable vibrations. Its cell is converged to about 0.3% by its stress, with any steps made between relaxations in fixed cells.", "The space group and the ground state are the bulk crystal's, as are the sizes of the errors in the later notes, though their warnings about the method hold for the layer too."], "caution": "Some of these results are doubtful; see the notes after them.", "values": {"exfoliation_energy_meV_per_Å2": 26.3, "exfoliation_energy_meV_per_atom": 124, "layer_band_gap_eV": 0.78, "layer_gap_is_direct": false, "layer_least_direct_gap_eV": 1.34, "layer_valence_top_at": "Γ", "layer_conduction_bottom_at": "a point 0.7 of the way from Γ to K", "layer_band_gap_hse06_eV": 1.05, "layer_band_gap_with_spin_orbit_eV": 0.4, "layer_ionisation_energy_eV": 4.91, "layer_electron_affinity_eV": 4.13, "layer_magnetic_order": "none", "layer_thickness_between_outermost_nuclei_Å": 2.81, "layer_strain_when_freed_percent": -2.0, "layer_spacing_in_the_crystal_Å": 5.3, "shortest_contact_between_layers_Å": 3.48}, "structure": {"free_layer": {"layer_group_in_its_standard_setting": "p-3m1", "cell": {"a": 3.96, "b": 3.96, "gamma": 120.0}, "columns": ["element", "x", "y", "height_Å"], "atoms": [["Pt", 0.0, 0.0, 0.0], ["Te", 0.3333, 0.6667, -1.405], ["Te", 0.6667, 0.3333, 1.405]], "relaxed_in": "r²SCAN+rVV10"}, "bulk_crystal": {"cell": {"a": 4.041, "c": 5.301}, "sites": [["Pt", "1a", 0, 0, 0], ["Te", "2d", "1/3", "2/3", 0.2569]], "relaxed_in": "r²SCAN+rVV10", "starting_structure": "a measured one from the Crystallography Open Database"}}, "ground_state": {"method": "r²SCAN+rVV10", "program": "dft", "energy_above_hull_meV_per_atom": 0, "magnetic_order": "none"}, "notes_on_the_results": {"notes": ["Where the edges lie is less sure than the gap, since other valleys may come close.", "In HSE06, by the DFT code, at the same positions and without spin–orbit coupling, the layer's gap is 1.05 eV, indirect by 0.56 eV. The crystal's gap in HSE06 is zero.", "In the DFT code's r²SCAN+rVV10, the layer's gap is 0.40 eV with spin–orbit coupling and 0.78 eV without."]}, "run_times": {"this_property": ["r²SCAN+rVV10 single point, 8 runs (3 atoms): from 8 s (196 k-points, cell with vacuum) to 48 s (2,548 k-points) on 4 vCPUs, summing to 3.0 min.", "r²SCAN+rVV10 single point (3 atoms, 2,548 k-points): 12 s on 16 vCPUs (AMD EPYC).", "r²SCAN+rVV10 relaxation in a fixed cell, 3 runs (3 atoms, 196 k-points, cell with vacuum): from 14 s (3 steps) to 32 s (5 steps) on 4 vCPUs (AMD EPYC), summing to 65 s.", "r²SCAN+rVV10 single point with band energies, 6 runs (3 atoms, 64 k-points, cell with vacuum): from 9 s (bands at 11 k-points) to 17 s (bands at 96 k-points) on 4 vCPUs (Intel Xeon), summing to 76 s.", "HSE06 single point with band energies, 2 runs (3 atoms): 21 s (240 k-points, bands at 6 k-points) and 47 s (98 k-points, bands at 5 k-points, cell with vacuum) on 16 vCPUs.", "HSE06 single point, 2 runs (3 atoms): 13 s (240 k-points) and 27 s (98 k-points, cell with vacuum) on 16 vCPUs (Intel Xeon).", "r²SCAN+rVV10+SOC single point with band energies (3 atoms, 98 k-points, bands at 12 k-points, cell with vacuum): 46 s on 4 vCPUs (Intel Xeon).", "r²SCAN+rVV10+SOC single point with band energies (3 atoms, 98 k-points, with a search for the band edges, cell with vacuum): 33 s on 16 vCPUs (AMD EPYC).", "Together these used 65 vCPU-minutes."]}}